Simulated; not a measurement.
{"formula": "Cs2PbCdF6", "space_group": "Fm-3m", "property": "Bader charges", "method": {"name": "r²SCAN, with Bader's analysis of the density", "program": "our DFT code", "known_error": "In our tests on over 100 crystals, our DFT code's and VASP's mean charges of an element differed by 0.01 e in the median, and by about 0.3 e at most, in perchlorates, where our DFT code's match a calculation with all the electrons."}, "notes": ["A Bader charge is not an oxidation state: in a salt it's usually smaller, and in an alloy it also counts how the atoms share the space.", "Our own script averages the atoms' charges, and gives any maximum of the density on a bond between two like atoms of a non-metal or metalloid to those atoms.", "The values leave out spin–orbit coupling.", "The remaining notes are on the crystal's structure and ground state.", "Without spin–orbit coupling, the gap in r²SCAN of a halide of Tl or Pb is typically about 10% too narrow.", "With spin–orbit coupling a gap in r²SCAN is usually too narrow, so it needn't be nearer the real one than the gap without."], "structure": {"cell": {"a": 9.299}, "sites": [["Cs", "8c", 0.25, 0.25, 0.25], ["Pb", "4a", 0, 0, 0], ["Cd", "4b", 0.5, 0.5, 0.5], ["F", "24e", 0.2604, 0, 0]], "relaxed_in": "r²SCAN", "starting_structure": "a calculated one from the Alexandria database"}, "values": {"mean_charges_e": {"Cs": 0.92, "Pb": 1.58, "Cd": 1.49, "F": -0.82}, "mean_basin_volumes_Å3": {"Cs": 34.7, "Pb": 20.5, "Cd": 14.0, "F": 16.2}}, "ground_state": {"method": "r²SCAN", "program": "our DFT code", "energy_above_hull_meV_per_atom": 1, "magnetic_order": "none"}, "run_times": {"this_property": ["Our DFT code, r²SCAN single point with Bader charges (10 atoms, 6×6×6 k-mesh): 11 s on 4 vCPUs (Intel Xeon)."]}}